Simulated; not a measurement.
{"formula": "CaFeTi2O6", "space_group": "P4_2/nmc", "property": "Bader charges", "method": {"name": "r²SCAN+U (U = 2.5 eV on Fe and 1.4 eV on Ti), with Bader's analysis of the density", "program": "our DFT code", "known_error": "In our tests on over 100 crystals, our DFT code's and VASP's mean charges of an element differed by 0.01 e in the median, and by about 0.3 e at most, in perchlorates, where our DFT code's match a calculation with all the electrons."}, "notes": ["A Bader charge is not an oxidation state: in a salt it's usually smaller, and in an alloy it also counts how the atoms share the space.", "Our own script averages the atoms' charges, and gives any maximum of the density on a bond between two like atoms of a non-metal or metalloid to those atoms.", "The remaining notes are on the crystal's structure and ground state.", "In our tests on oxides, the gap in r²SCAN with a U missed measured ones by 0.5 eV on average, and was about as often too wide as too narrow.", "r²SCAN+U can choose the wrong magnetic order, or give one to a crystal that really has none."], "caution": "The crystal's structure or ground state is in some doubt; see the notes after the results.", "values": {"mean_charges_e": {"Ca": 1.59, "Fe": 1.47, "Ti": 2.39, "O": -1.31}, "mean_basin_volumes_Å3": {"Ca": 10.8, "Fe": 10.2, "Ti": 6.7, "O": 12.0}}, "structure": {"origin_choice": 2, "cell": {"a": 7.495, "c": 7.582}, "sites": [["Ca", "4d", 0.25, 0.25, 0.2227], ["Fe", "2a", 0.75, 0.25, 0.75], ["Fe", "2b", 0.75, 0.25, 0.25], ["Ti", "8e", 0, 0, 0], ["O", "8f", 0.0569, 0.9431, 0.25], ["O", "8g", 0.25, 0.0561, 0.9636], ["O", "8g", 0.25, 0.5418, 0.5726]], "relaxed_in": "r²SCAN+U (U = 2.5 eV on Fe and 1.4 eV on Ti)", "starting_structure": "a calculated one from the Materials Project"}, "ground_state": {"method": "r²SCAN+U", "program": "our DFT code", "energy_above_hull_meV_per_atom": 11, "magnetic_order": "ferromagnetic", "kind_of_order_is_decided_in_this_method": false}, "notes_on_the_results": {"notes": ["The remaining notes are on the crystal's structure and ground state.", "The magnetic order is undecided, since the lowest states are too close to rank with confidence.", "The gap depends on the order: in r²SCAN+U and on the same k-points, another state, with opposed spins and no net moment, has a gap that is 0.10 eV wider."]}, "run_times": {"this_property": ["Our DFT code, r²SCAN+U single point with Bader charges (40 atoms, 96 k-points, spin-polarised): 51 s on 16 vCPUs (AMD EPYC)."]}}